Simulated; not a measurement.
{"formula": "LaAgAu", "space_group": "Immm", "property": "orbital make-up of the electronic states", "method": {"name": "r²SCAN, with Löwdin's projections of the states", "program": "our DFT code", "known_error": "In our tests on 61 crystals, our DFT code and VASP agreed within 0.05 eV on a centre and 1 point on a share nine times in ten, but another choice of orbitals often changes a share by 10 to 60% of itself, and typically moves a centre by 0.1 eV, or by 0.3 for an early metal's d and 0.7 for a metal's p."}, "notes": ["Our DFT code projects the states on free atoms' orbitals, made orthogonal by Löwdin's method, and our own script averages over energy, so counts and shares are approximate.", "A shell's centre is the mean energy of the middle 80% of its filled states, over all its element's atoms, and its marks are the means around their 10% and 90% points. Its count includes its share of the bonds, so a formally empty shell has one too.", "Energies are from the Fermi level, and states are counted down to −12 eV, or −17 for La 5d. A shell may have gaps between its marks, so its centre is a mean and needn't be a level. Weight in a distant band can pull a mark far out, and the centre too.", "Densities of states are of both spins, and are converged to about 5%, except beside narrow peaks and in dips. Those at the Fermi level are averaged over about 0.1 eV, so beside a steep edge they take in its tail.", "The rest of the states lies in shells that aren't named, such as most elements' outer s, or in no orbital, as between the atoms. Most metals' empty p shells aren't projected on, so their neighbours' counts and shares take in part of that weight.", "The d shell of La is wide enough to take in part of the neighbours' states, so its weight in the filled states and at the Fermi level can be too high.", "The f shell of La is empty in the free atom, so its count is mixed in from other states, and its weight in the filled states and at the Fermi level depends much on the projection.", "These states are calculated without spin–orbit coupling, which would split Au 5d."], "caution": "The crystal's structure or ground state is in some doubt; see the notes after the results.", "structure": {"cell": {"a": 4.772, "b": 7.472, "c": 8.231}, "sites": [["La", "4g", 0, 0.2475, 0], ["Ag", "4i", 0, 0, 0.3356], ["Au", "4j", 0.5, 0, 0.1701]], "relaxed_in": "r²SCAN", "starting_structure": "a calculated one from the Alexandria database"}, "values": {"filled_shells": {"La 5d": {"electrons_per_atom": 2.2, "centre_eV": -2.4, "lower_mark_eV": -5.8, "upper_mark_eV": -0.2}, "La 4f": {"electrons_per_atom": 0.2, "centre_eV": -2.07, "lower_mark_eV": -5.5, "upper_mark_eV": -0.1}, "Ag 4d": {"electrons_per_atom": 9.8, "centre_eV": -5.08, "lower_mark_eV": -6.0, "upper_mark_eV": -3.9}, "Au 5d": {"electrons_per_atom": 9.6, "centre_eV": -4.7, "lower_mark_eV": -5.9, "upper_mark_eV": -3.6}}, "states_at_the_fermi_level_per_eV_per_atom": 0.74, "mean_states_per_eV_per_atom_in_ranges_from_the_fermi_level": {"−1.5 to 0 eV": 0.41, "−0.3 to 0 eV": 0.77, "0 to 0.3 eV": 0.77, "0 to 1.5 eV": 0.88}, "shares_at_the_fermi_level_percent": {"La 5d": 58, "La 4f": 7, "Au 5d": 3, "Ag 4d": 2, "the rest": 31}, "states_at_the_fermi_level_per_eV_per_atom_of_its_element": {"La 5d": 1.29, "La 4f": 0.16, "Ag 4d": 0.037, "Au 5d": 0.06}}, "ground_state": {"method": "r²SCAN", "program": "our DFT code", "energy_above_hull_meV_per_atom": 25, "magnetic_order": "none"}, "notes_on_the_results": {"notes": ["Within 1.5 eV of the Fermi level the density of states, per eV and atom and averaged over about 0.1 eV, is highest (1.26) at +1.10 eV. Within 1.5 eV of the Fermi level it is lowest (0.25) at −1.05 eV.", "The remaining notes are on the crystal's structure and ground state.", "The crystal lies 25 meV per atom above another structure of this formula, one from our own calculations in space group P-62m."]}, "run_times": {"this_property": ["Our DFT code, r²SCAN single point with density of states (6 atoms, 9×9×9 k-mesh, 16×16×16 k-mesh for the density of states): 77 s on 16 vCPUs (Intel Xeon)."]}}